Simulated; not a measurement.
{"film": "amorphous InGaZnO₄ of low density (5.24 g/cm³)", "defect": "one H in an oxygen vacancy", "method": "Plane-wave PAW DFT in VASP 6.6.1, with the potentials In_d, Ga_d_GW, Zn, O and H, at 450 eV, in a periodic amorphous cell of about 72 metal atoms, made self-consistent at the one k-point (¼, ¼, ¼). Each run begins with a rough one in PBEsol, which in a charged cell gives a BRMIX warning, as it starts from neutral atoms. Every run is a single point at a structure that r²SCAN relaxed in our DFT code, in a cell that a learned potential had quenched. A defect's structure is a minimum from a search about one site. It needn't be the lowest there, nor its charge the stable one. The cell has one defect for about 100 O, and a uniform background cancels any charge. Its O are matched to the perfect film's by the least movement, which also names any vacant site, and a distance from the defect is from the nearest of that site and its H. r²SCAN and LAK are meta-GGAs, and HSE06 is a screened hybrid. A shift is a core electron's binding energy, as XPS sees it, less its element's mean in the perfect cell. An initial-state shift has no hole, and is that of the depth of r²SCAN's 1s level, for the metals too. A shift with the hole comes from the cost in total energy of taking an electron from one atom's O 1s, In 3d, Ga 2p or Zn 2p shell and out of the cell, while the valence electrons relax, without spin, and the atoms and the other core electrons are held. That cost less the 1s level's depth is set against its mean over eight O, or two atoms of that metal, drawn at random from the perfect cell, and the difference is added to the initial-state shift. A defect's cell is aligned with the perfect one on the levels of the half of the atoms that lie furthest from the defect. The atoms described are any hydroxyl's O, the nearest metal to any H on metal and, where electrons are trapped, the nearby metal or pair of metals whose spheres gain most s electrons in r²SCAN. Beside an H, those must also match the metals that hold the electrons in our DFT code. If that leaves no O or no metal, the most changed one is added, which is that within 4 Å whose 1s level the defect moves most, up or down. In, Ga and Zn count as bonded to O within 2.65, 2.35 and 2.5 Å, and to H within 2.45, 2.2 and 2.25, and H to O within 1.3.", "film's_making": "The film is modelled by 8 cubic, periodic and stoichiometric cells of 168 atoms, with no surface and no hydrogen of their own. A learned potential cooled each from a melt, at 10 K/ps from 1,900 to 700 K, in a swollen box that it then released, which left it less dense, with wider voids. r²SCAN relaxed the cells to zero pressure, though a cube keeps a shear stress of about 1 GPa, and aged them: it put a vacancy (neutral, and +2) or a proton at each O, or a hydride beside each metal atom, relaxed, undid that and relaxed again, and kept any form that was over 0.04 eV lower with no O–O or metal–metal bond. A wider search can still find lower ones. A sputtered or ALD film isn't made so, and its structure may differ.", "known_errors": "An initial-state shift can have the wrong sign beside a defect: in our first 450 or so defects, r²SCAN's hole added 0.4 to 1.0 eV at a hydroxyl, and took 0.3 to 1.0 eV from a metal with trapped electrons, 0.2 ± 0.1 from a hydride's metal and 0.1 ± 0.2 from an O beside a vacancy. Beside a charged defect that was alone, with no free carriers, the shifts would be roughly 0.2 eV higher for each positive charge and lower for each negative one, which can be 100% of them, and that isn't added. The few drawn atoms leave the zero of the shifts with a hole unsure by about 0.04 eV, or 8% of a shift of 0.5 eV. In five defects' cells, a cutoff of 600 eV or four k-points moved r²SCAN's shifts by at most 0.01 eV, or 2% of their mean size. Between gases, such shifts were within about 5% of those of PySCF with all electrons, though each metal had only two or three gases. No larger cell was tried, and no second code has repeated a film.", "lab_check": "Against hydroxyls' measured O 1s shifts in eight crystalline hydroxides and oxyhydroxides, r²SCAN's were 14% (0.16 eV) off on average, mostly too small, which passes our bar of 25%. LAK's and HSE06's were 12% off. In amorphous InGaZnO₄, ZnGa₂O₄ and ZnAl₂O₄, seven separations of O 1s from a metal's line, less the same in that metal's own oxide, were 92% (0.23 eV) off in r²SCAN, which misses that bar, though the sources themselves scatter by 0.1 to 0.3 eV. The shifts of metal–metal bonds in GaSe and InSe had the right sign and were 33% too small, but are too few for a test. No shift at a vacancy or a hydride was checked.", "series": "XPS shifts: single H atoms in oxygen vacancies in amorphous InGaZnO₄ of low density (5.24 g/cm³)", "cell": {"name": "cell 4, site 124", "atoms_with_no_defect": "In24 Ga24 Zn24 O96", "side_Å": 13.5, "film's_density_g/cm³": 5.24}, "charge": "−1", "hydrogen_is": "H on metal", "metals_about_the_vacant_site_in_the_perfect_film": "In2Zn2", "atoms_within_4_Å_of_the_defect_or_described_below,_by_their_numbers_in_this_cell,_xyz_in_Å": "the vacant site: 0.63 0.00 0.52; H 167: 0.00 0.00 0.00; Zn 52: 0.58 -0.83 -1.40; In 0: -1.43 0.01 1.39; In 1: 2.08 -0.79 2.08; Zn 51: 1.23 2.07 1.41; O 77: -0.55 1.91 2.15; O 162: -1.17 -1.16 -2.30; O 131: -1.45 -2.16 1.12; O 157: -2.81 0.45 -0.15; O 132: 0.07 -1.15 3.14; Ga 24: -2.28 0.23 -1.89; O 136: 1.89 0.10 -2.47; O 166: 1.56 -2.81 1.55; O 97: 2.82 2.30 0.25; O 88: 0.80 -2.76 -1.41; Ga 40: -0.13 -2.79 2.24; O 130: -1.67 1.86 -2.51; In 2: 3.39 1.30 -1.49; O 83: 3.60 -1.96 -0.79; Zn 55: -0.94 -3.19 -1.89; O 134: 2.58 2.38 2.91; O 161: 0.61 3.94 0.59; In 6: 4.18 1.28 1.77", "about_this_form": ["In r²SCAN this form's highest filled level lies over the conduction edge or within 0.3 eV of it, so in a larger cell the band may take its electrons.", "Its H is bonded as at charge +1, and metals nearby trap the two further electrons. Except in Ga-rich films with no In, such forms nearly always lie over their site's form at +1 in HSE06, even with the Fermi level at the conduction edge."], "atoms": [{"line": "O 1s of atom 134", "is": "the most changed O within 4 Å", "neighbours_(and_how_many_O_each_metal_has)": "Ga at 1.87 Å (4 O), Zn at 2.04 Å (4 O), In at 2.25 Å (6 O), In at 2.25 Å (5 O)", "from_the_defect_Å": 3.89, "in_the_perfect_film": "Ga at 1.87 Å (4 O), Zn at 2.13 Å (5 O), In at 2.18 Å (5 O), In at 2.18 Å (5 O)", "moved_from_there_Å": 1.22, "initial-state_shift_in_r²SCAN_eV": 0.17, "of_which_the_change_from_the_perfect_film_eV": -0.34, "shift_with_the_hole_eV": {"r²SCAN": -0.11, "LAK": -0.13, "HSE06": -0.14}}, {"line": "Zn 2p of atom 52", "is": "the nearest metal to an H on metal", "neighbours": "O at 1.93, 1.95 and 1.99 Å; H at 1.72 Å; nearest metal Zn at 2.85 Å", "from_the_defect_Å": 1.72, "in_the_perfect_film": "O at 1.96, 1.96, 2.01 and 2.02 Å; nearest metal Zn at 2.89 Å", "moved_from_there_Å": 0.16, "initial-state_shift_in_r²SCAN_eV": 0.24, "of_which_the_change_from_the_perfect_film_eV": 0.59, "shift_with_the_hole_eV": {"r²SCAN": -0.13, "LAK": -0.13, "HSE06": -0.15}}, {"line": "In 3d of atom 1", "is": "a metal with a share of the trapped electrons", "neighbours": "O at 2.15, 2.26 and 2.30 Å; nearest metal In at 2.97 Å", "from_the_defect_Å": 2.27, "in_the_perfect_film": "O at 2.10, 2.11, 2.14, 2.18 and 2.23 Å; nearest metal Ga at 2.89 Å", "moved_from_there_Å": 0.16, "s_electrons_gained_in_r²SCAN": 0.27, "initial-state_shift_in_r²SCAN_eV": 0.4, "of_which_the_change_from_the_perfect_film_eV": -0.12, "shift_with_the_hole_eV": {"r²SCAN": -0.26, "LAK": -0.2, "HSE06": -0.29}}], "other_atoms_within_4_Å": {"columns": "the atom (and its neighbours), its distance from the defect in Å, its initial-state shift in r²SCAN, and the change in that from the perfect film, in eV", "rows": ["In 0 (5 O and 1 H, was 6 O) 1.99 0.33 0.21", "Zn 51 (4 O, was 5 O) 2.33 0.52 0.48", "O 77 (In3Zn) 2.78 0.32 0.33", "O 162 (GaZn3) 2.82 0.04 0.03", "O 131 (In2Ga) 2.83 0.22 -0.05", "O 157 (InGaZn) 2.85 0.05 -0.04", "O 132 (In2Ga2) 2.92 0.30 -0.25", "Ga 24 (4 O) 2.97 0.06 0.09", "O 136 (InZn3) 3.11 0.03 0.07", "O 166 (In2Ga) 3.13 -0.04 -0.07", "O 97 (In2Zn2) 3.19 0.21 -0.12", "O 88 (InZn2) 3.20 -0.62 0.13", "Ga 40 (4 O) 3.37 0.23 -0.13", "O 130 (InGaZn) 3.54 0.10 0.07", "In 2 (5 O) 3.65 -0.24 -0.08", "O 83 (InGaZn) 3.79 -0.10 -0.14", "Zn 55 (4 O) 3.83 0.23 0.09", "O 161 (In2Zn2) 3.94 0.37 -0.11", "In 6 (5 O) 3.97 0.21 -0.14"]}, "initial-state_shifts_in_r²SCAN_of_the_cell's_95_O": {"mean_change_from_the_perfect_film_of_the_13_within_4_Å_eV": -0.04, "greatest_eV": {"here": 0.8, "at_the_same_sites_in_the_perfect_film": 0.77}, "number_over_+0.8_eV": {"here": 0, "at_the_same_sites_in_the_perfect_film": 0}}, "rough_addition_to_the_shifts_beside_the_defect_if_it_were_alone,_with_no_background_or_free_carriers,_as_a_point_charge_in_the_film's_calculated_static_permittivity_eV": -0.25, "mean_seconds_for_one_hole_on_16_vCPUs,_with_the_last_two_starting_from_r²SCAN's_orbitals": {"the start in PBEsol": 247, "r²SCAN": 423, "LAK": 482, "HSE06": 2661}, "run_times": ["r²SCAN ground state, with core levels and field gradients, in VASP, 2 runs (168 atoms): 478 to 655 s each on 16 vCPUs (AMD EPYC).", "single points with a core hole in r²SCAN, then LAK, then HSE06, in VASP, 3 runs (168 atoms): 3,379 to 4,283 s each on 16 vCPUs (AMD EPYC).", "LAK ground state, with core levels and field gradients, in VASP (168 atoms): 942 s on 16 vCPUs (AMD EPYC).", "HSE06 ground state, with core levels and field gradients, in VASP (168 atoms): 2,827 s on 16 vCPUs (Intel Xeon)."]}